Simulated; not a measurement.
{"formula": "RbPbPS4", "space_group": "Pnma", "property": "phonon spectrum", "method": {"name": "harmonic phonons by finite displacements in r²SCAN+rVV10", "program": "Our DFT code for the forces and phonopy 4.13 for the interpolation, with our own scripts for the force constants and sums", "known_error": "In our tests of r²SCAN, 11 of 136 crystals with a measured structure had an imaginary mode, and in 7 crystals whose lowest mode was at 20i to 73i cm⁻¹, VASP's lay within 9 cm⁻¹ of it."}, "notes": ["The force constants are from frozen waves at 8 distinct wavevectors, on a superlattice that is at least 12 Å across.", "The LO–TO splitting is from Born charges and ε∞ found by perturbation theory in our DFT code with r²SCAN.", "The optical frequencies at Γ are without the shift of the longitudinal modes.", "The zone's boundary is listed only where a wave doubles the cell.", "The dispersion's lines are in the reciprocal axes of the conventional cell, and run from Γ up to the wave that doubles the primitive cell. A point with * is interpolated, which is least sure for the lowest branches, and can make a real mode imaginary. At ζ = 0 the longitudinal modes have their shift for that direction.", "A negative frequency is an imaginary one.", "Wavevectors q are in the reciprocal axes of the conventional cell.", "The vibrations are calculated without spin–orbit coupling, which can shift them with such heavy atoms.", "The remaining notes are on the crystal's structure and ground state.", "A measured crystal that otherwise matches it is reported with a distortion to a lower symmetry, which the calculated one lacks.", "The gap in r²SCAN+rVV10 is typically 20 to 30% too narrow, by our tests.", "With spin–orbit coupling a gap in r²SCAN+rVV10 is usually too narrow, so it needn't be nearer the real one than the gap without."], "caution": "Some of these results are doubtful; see the notes after them.", "structure": {"cell": {"a": 17.125, "b": 6.675, "c": 6.47}, "sites": [["Rb", "4c", 0.2092, 0.25, 0.0036], ["Pb", "4c", 0.4799, 0.25, 0.7859], ["P", "4c", 0.4038, 0.25, 0.2797], ["S", "4c", 0.0211, 0.25, 0.1503], ["S", "4c", 0.3358, 0.25, 0.5377], ["S", "8d", 0.1195, 0.5037, 0.6021]], "relaxed_in": "r²SCAN+rVV10", "starting_structure": "a calculated one from the Materials Project"}, "values": {"has_imaginary_modes": true, "most_imaginary_frequency_cm-1": -34, "most_imaginary_at": "Γ", "highest_frequency_cm-1": 586, "optical_frequencies_at_gamma_cm-1": [-34, -34, 10, 27, 27, 29, 34, 38, 39, 44, 46, 46, 48, 49, 56, 57, 61, 62, 67, 73, 81, 82, 88, 95, 96, 101, 102, 103, 103, 105, 106, 109, 112, 112, 125, 126, 128, 130, 131, 136, 136, 137, 137, 150, 152, 191, 191, 196, 197, 213, 213, 226, 226, 248, 249, 250, 251, 260, 260, 260, 261, 283, 285, 285, 285, 422, 422, 422, 423, 530, 531, 536, 537, 537, 539, 540, 543, 556, 564, 566, 570], "highest_longitudinal_frequency_at_gamma_cm-1": 585, "frequencies_at_zone_boundary_cm-1": {"q = (1/2, 0, 0)": [-34, -34, 7, 7, 17, 17, 28, 28, 29, 29, 35, 35, 44, 44, 49, 49, 53, 53, 56, 56, 66, 66, 76, 76, 86, 86, 96, 96, 102, 102, 104, 104, 105, 105, 112, 112, 125, 125, 127, 127, 136, 136, 137, 137, 138, 138, 151, 151, 191, 191, 197, 197, 213, 213, 226, 226, 248, 248, 251, 251, 260, 260, 261, 261, 285, 285, 285, 285, 422, 422, 423, 423, 531, 531, 537, 537, 540, 540, 544, 544, 559, 559, 572, 572], "q = (0, 0, 1/2)": [-27, -27, -9, -9, 26, 26, 30, 30, 42, 42, 43, 43, 49, 49, 51, 51, 52, 52, 63, 63, 72, 72, 79, 79, 84, 84, 88, 88, 105, 105, 108, 108, 109, 109, 111, 111, 117, 117, 122, 122, 131, 131, 135, 135, 135, 135, 150, 150, 188, 188, 201, 201, 207, 207, 220, 220, 249, 249, 250, 250, 271, 271, 275, 275, 280, 280, 289, 289, 422, 422, 423, 423, 529, 529, 539, 539, 540, 540, 541, 541, 568, 568, 586, 586], "q = (1/2, 0, 1/2)": [-27, -27, -9, -9, 28, 28, 29, 29, 42, 42, 43, 43, 49, 49, 51, 51, 51, 51, 63, 63, 72, 72, 82, 82, 84, 84, 85, 85, 105, 105, 108, 108, 109, 109, 111, 111, 117, 117, 122, 122, 131, 131, 135, 135, 135, 135, 150, 150, 188, 188, 201, 201, 207, 207, 220, 220, 249, 249, 250, 250, 271, 271, 275, 275, 280, 280, 289, 289, 422, 422, 423, 423, 529, 529, 539, 539, 540, 540, 541, 541, 568, 568, 585, 585], "q = (0, 1/2, 1/2)": [25, 25, 26, 26, 39, 39, 43, 43, 44, 44, 45, 45, 54, 54, 54, 54, 68, 68, 69, 69, 74, 74, 75, 75, 85, 85, 86, 86, 94, 94, 95, 95, 109, 109, 111, 111, 120, 120, 121, 121, 138, 138, 138, 138, 149, 149, 150, 150, 198, 198, 199, 199, 208, 208, 208, 208, 258, 258, 258, 258, 270, 270, 270, 270, 276, 276, 276, 276, 420, 420, 420, 420, 533, 533, 534, 534, 547, 547, 551, 551, 565, 565, 570, 570], "q = (1/2, 1/2, 1/2)": [26, 26, 26, 26, 41, 41, 41, 41, 45, 45, 45, 45, 54, 54, 54, 54, 69, 69, 69, 69, 74, 74, 74, 74, 86, 86, 86, 86, 94, 94, 94, 94, 110, 110, 110, 110, 120, 120, 120, 120, 138, 138, 138, 138, 149, 149, 149, 149, 198, 198, 198, 198, 208, 208, 208, 208, 258, 258, 258, 258, 270, 270, 270, 270, 276, 276, 276, 276, 420, 420, 420, 420, 533, 533, 533, 533, 549, 549, 549, 549, 568, 568, 568, 568], "q = (0, 1/2, 0)": [31, 31, 31, 31, 38, 38, 39, 39, 42, 42, 43, 43, 44, 44, 45, 45, 71, 71, 76, 76, 79, 79, 79, 79, 82, 82, 87, 87, 92, 92, 95, 95, 107, 107, 108, 108, 115, 115, 118, 118, 137, 137, 141, 141, 155, 155, 157, 157, 194, 194, 194, 194, 220, 220, 220, 220, 255, 255, 255, 255, 260, 260, 260, 260, 276, 276, 276, 276, 420, 420, 420, 420, 530, 530, 531, 531, 550, 550, 552, 552, 559, 559, 564, 564], "q = (1/2, 1/2, 0)": [31, 31, 31, 31, 38, 38, 38, 38, 43, 43, 43, 43, 44, 44, 44, 44, 73, 73, 73, 73, 80, 80, 80, 80, 83, 83, 83, 83, 93, 93, 93, 93, 107, 107, 107, 107, 117, 117, 117, 117, 139, 139, 139, 139, 156, 156, 156, 156, 194, 194, 194, 194, 220, 220, 220, 220, 255, 255, 255, 255, 260, 260, 260, 260, 276, 276, 276, 276, 420, 420, 420, 420, 530, 530, 530, 530, 551, 551, 551, 551, 562, 562, 562, 562]}, "dispersion_cm-1": {"(ζ, 0, 0)": {"ζ = 0": [-34, -34, 0, 0, 0, 10, 27, 27, 29, 34, 38, 39, 44, 46, 47, 49, 49, 56, 57, 61, 62, 67, 73, 81, 82, 88, 96, 96, 101, 102, 103, 103, 105, 106, 112, 112, 125, 126, 128, 130, 131, 135, 136, 137, 137, 141, 150, 153, 191, 191, 196, 197, 213, 213, 226, 226, 248, 249, 250, 251, 260, 260, 261, 261, 285, 285, 285, 286, 422, 422, 422, 423, 530, 531, 536, 537, 539, 540, 543, 544, 556, 564, 566, 575], "ζ = 1/4*": [-34, -34, 3, 9, 9, 15, 24, 28, 29, 34, 36, 38, 43, 46, 48, 49, 49, 56, 57, 57, 65, 67, 74, 79, 84, 88, 96, 96, 102, 102, 103, 104, 105, 106, 112, 112, 125, 126, 126, 129, 134, 136, 136, 137, 137, 140, 150, 152, 191, 191, 196, 197, 213, 213, 226, 226, 248, 249, 251, 251, 260, 260, 261, 261, 285, 285, 285, 285, 422, 422, 423, 423, 531, 531, 536, 537, 539, 540, 543, 544, 557, 562, 569, 574], "ζ = 1/2": [-34, -34, 7, 7, 17, 17, 28, 28, 29, 29, 35, 35, 44, 44, 49, 49, 53, 53, 56, 56, 66, 66, 76, 76, 86, 86, 96, 96, 102, 102, 104, 104, 105, 105, 112, 112, 125, 125, 127, 127, 136, 136, 137, 137, 138, 138, 151, 151, 191, 191, 197, 197, 213, 213, 226, 226, 248, 248, 251, 251, 260, 260, 261, 261, 285, 285, 285, 285, 422, 422, 423, 423, 531, 531, 537, 537, 540, 540, 544, 544, 559, 559, 572, 572]}, "(0, ζ, 0)": {"ζ = 0": [-34, 0, 0, 0, 10, 27, 27, 29, 34, 38, 39, 43, 44, 46, 47, 48, 49, 56, 57, 61, 67, 72, 73, 81, 82, 88, 95, 96, 101, 103, 103, 105, 106, 106, 109, 112, 112, 125, 126, 128, 131, 135, 136, 137, 137, 145, 150, 152, 191, 191, 197, 198, 213, 213, 226, 226, 248, 249, 250, 255, 260, 260, 260, 261, 283, 285, 285, 285, 422, 422, 422, 423, 530, 531, 536, 537, 537, 539, 543, 556, 564, 564, 566, 570], "ζ = 1/4*": [14, 15, 24, 28, 32, 33, 34, 35, 38, 38, 41, 45, 46, 46, 51, 52, 53, 57, 66, 67, 69, 73, 75, 83, 84, 85, 92, 93, 98, 100, 102, 102, 105, 110, 111, 112, 115, 115, 118, 125, 126, 132, 139, 141, 147, 152, 152, 153, 192, 192, 197, 197, 215, 215, 224, 225, 254, 254, 255, 257, 258, 258, 259, 259, 279, 279, 281, 281, 421, 421, 421, 422, 530, 530, 532, 533, 544, 548, 550, 554, 561, 563, 564, 567], "ζ = 1/2": [31, 31, 31, 31, 38, 38, 39, 39, 42, 42, 43, 43, 44, 44, 45, 45, 71, 71, 76, 76, 79, 79, 79, 79, 82, 82, 87, 87, 92, 92, 95, 95, 107, 107, 108, 108, 115, 115, 118, 118, 137, 137, 141, 141, 155, 155, 157, 157, 194, 194, 194, 194, 220, 220, 220, 220, 255, 255, 255, 255, 260, 260, 260, 260, 276, 276, 276, 276, 420, 420, 420, 420, 530, 530, 531, 531, 550, 550, 552, 552, 559, 559, 564, 564]}, "(0, 0, ζ)": {"ζ = 0": [-34, -34, 0, 0, 0, 10, 27, 27, 29, 34, 38, 39, 44, 46, 47, 48, 49, 56, 57, 61, 62, 67, 73, 81, 82, 88, 95, 101, 102, 103, 103, 105, 106, 109, 112, 112, 125, 126, 128, 130, 131, 135, 136, 137, 137, 143, 152, 155, 191, 191, 196, 197, 213, 213, 226, 229, 248, 249, 250, 251, 260, 260, 261, 269, 283, 285, 285, 287, 422, 422, 422, 424, 530, 531, 536, 537, 537, 539, 540, 549, 556, 566, 570, 585], "ζ = 1/4*": [-32, -32, 8, 13, 16, 16, 22, 32, 35, 38, 41, 42, 47, 47, 49, 51, 51, 57, 61, 64, 66, 68, 73, 81, 83, 90, 92, 94, 98, 102, 107, 108, 111, 112, 114, 115, 120, 121, 124, 127, 131, 132, 132, 135, 137, 139, 150, 153, 189, 189, 199, 199, 208, 209, 221, 224, 248, 249, 250, 251, 265, 266, 274, 275, 278, 281, 288, 289, 422, 422, 423, 424, 529, 529, 538, 538, 540, 540, 541, 542, 565, 565, 581, 586], "ζ = 1/2": [-27, -27, -9, -9, 26, 26, 30, 30, 42, 42, 43, 43, 49, 49, 51, 51, 52, 52, 63, 63, 72, 72, 79, 79, 84, 84, 88, 88, 105, 105, 108, 108, 109, 109, 111, 111, 117, 117, 122, 122, 131, 131, 135, 135, 135, 135, 150, 150, 188, 188, 201, 201, 207, 207, 220, 220, 249, 249, 250, 250, 271, 271, 275, 275, 280, 280, 289, 289, 422, 422, 423, 423, 529, 529, 539, 539, 540, 540, 541, 541, 568, 568, 586, 586]}}, "density_of_states": {"bin_width_cm-1": 40, "percent_of_modes": [9, 18, 17, 12, 4, 5, 12, 2, 0, 0, 5, 0, 0, 10, 5], "percent_imaginary": 1.0}, "mean_frequency_cm-1": null, "zero_point_energy_meV_per_atom": null, "vibrational_entropy_J_per_K_mol_atoms": null, "isochoric_heat_capacity_J_per_K_mol_atoms": null}, "ground_state": {"method": "r²SCAN+rVV10", "program": "our DFT code", "energy_above_hull_meV_per_atom": 0, "magnetic_order": "none"}, "notes_on_the_results": {"notes": ["There are imaginary modes at 4 of the 8 wavevectors that were calculated. The lowest calculated mode is 34i cm⁻¹ at Γ. It has 54% of its kinetic energy on S and 38% on Pb, and moves the atoms mostly along b. S moves furthest. So the crystal would distort at 0 K, unless zero-point motion prevents it. Heat can make such a structure stable, which harmonic phonons can't show.", "The sums over the modes don't count as values, since they need every mode to be real. With every imaginary mode, which is 1.0% of all, taken as a real one of the same size, the sums over the zone give a mean frequency of 203 cm⁻¹, a zero-point energy of 37.7 meV per atom, and at 298 K an entropy of 36.9 and a heat capacity of 22.2 J/(K·mol of atoms). The lowest gap in the spectrum runs from 157 to 187 cm⁻¹."]}, "run_times": {"this_property": ["Our DFT code, r²SCAN+rVV10 single point, 110 runs: from 9 s (28 atoms, 32 k-points) to 2.4 min (56 atoms, 16 k-points) on 16 vCPUs, summing to 52 min.", "Our DFT code, r²SCAN DFPT permittivity and Born charges with their ground state (28 atoms, 24 k-points, further k-points of its own for the field's response): 75 s on 16 vCPUs (AMD EPYC).", "phonopy, phonon spectrum and thermal properties from given force constants (28 atoms): 5 s on 4 vCPUs (AMD EPYC).", "phonopy, phonon density of states from given force constants (28 atoms): 2 s on 4 vCPUs (AMD EPYC).", "phonopy, phonon dispersion from given force constants (28 atoms): 2 s on 4 vCPUs (AMD EPYC).", "Together these used 14 vCPU-hours."]}}